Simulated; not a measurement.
{"formula": "Mg5Ag2In4", "space_group": "Pbam", "property": "relaxed structure and formation energy", "method": {"name": "r²SCAN", "program": "dft", "known_error": "On alloys and other crystals with few anions or none in our tests, it missed measured formation enthalpies by 0.05 eV per atom and volumes by 1.5% on average. Its competing phases and elements may have used any of our builds. Put on one zero, their energies agreed within 0.13 meV per atom in nine of ten, but about one magnetic run in fifty ended in another state."}, "notes": ["A learned potential took the relaxation's first steps, and DFT finished it. No distortion of lower symmetry was looked for, except any that an order of spins or orbitals brings, so the crystal may be unstable against one.", "The hull is built from a list of measured and predicted phases of these elements, in the same method. Most of those were relaxed by a learned potential and then loosely by DFT, which in a few left the potential's cell as it was.", "In our tests the cohesive energies of 22 transition metals missed by 0.4 eV per atom on average, and a compound carries its elements' errors in proportion.", "The states at the Fermi level are averaged over about 0.1 eV.", "A label such as Mg1 counts that element's sites, in the structure's order.", "The formation energy is relative to hcp Mg, fcc Ag and tetragonal In.", "Our list of phases has no other structure of this formula, so none was compared."], "structure": {"cell": {"a": 7.85, "b": 17.66, "c": 3.372}, "sites": [["Mg", "2a", 0, 0, 0], ["Mg", "4g", 0.1299, 0.4247, 0], ["Mg", "4g", 0.2353, 0.2177, 0], ["Ag", "4h", 0.0255, 0.3058, 0.5], ["In", "4h", 0.083, 0.8513, 0.5], ["In", "4h", 0.2063, 0.5669, 0.5]], "relaxed_in": "r²SCAN", "before_relaxation": {"source": "a guess, made by putting other elements into another crystal's structure, and relaxing or resizing it with learned potentials", "space_group": "Pbam", "cell": {"a": 7.793, "b": 17.618, "c": 3.354}, "sites": [["Mg", "2a", 0, 0, 0], ["Mg", "4g", 0.1323, 0.4246, 0], ["Mg", "4g", 0.2387, 0.2183, 0], ["Ag", "4h", 0.0282, 0.306, 0.5], ["In", "4h", 0.0797, 0.8513, 0.5], ["In", "4h", 0.2043, 0.566, 0.5]]}}, "values": {"formation_energy_eV_per_atom": -0.15, "energy_above_hull_meV_per_atom": 6, "cohesive_energy_eV_per_atom": 2.32, "band_gap_eV": 0.0, "states_at_fermi_level_per_eV_per_atom": 0.34, "unenhanced_sommerfeld_coefficient_mJ_per_K2_per_mol_of_atoms": 0.8, "density_g_per_cm3": 5.66, "volume_Å3_per_atom": 21.25, "magnetic_order": "none", "dimensions_of_bonding": 3, "is_polar": false, "nearest_neighbours_Å": {"Mg–Ag": 2.81, "Ag–In": 2.89, "Mg–In": 3.08}, "neighbours": {"Mg1": "8 In (4 at 3.09 and 4 at 3.19 Å) and 4 Mg (2 at 3.20 and 2 at 3.37 Å) [cuboctahedron]", "Mg2": "2 Ag at 2.81 Å, 6 In (2 at 3.08, 2 at 3.10 and 2 at 3.14 Å) and 4 Mg (1 at 3.20, 1 at 3.35 and 2 at 3.37 Å)", "Mg3": "4 Ag (2 at 2.82 and 2 at 2.86 Å), 6 In (2 at 3.19, 2 at 3.23 and 2 at 3.25 Å) and 2 Mg at 3.37 Å", "Ag": "6 Mg (2 at 2.81, 2 at 2.82 and 2 at 2.86 Å), 3 In (1 at 2.89, 1 at 2.90 and 1 at 3.18 Å) and 2 Ag at 3.37 Å", "In1": "2 Ag at 2.90 and 3.18 Å, 8 Mg at 3.10 to 3.25 Å and 3 In (1 at 3.29 and 2 at 3.37 Å)", "In2": "1 Ag at 2.89 Å, 8 Mg at 3.08 to 3.19 Å and 3 In (1 at 3.29 and 2 at 3.37 Å) [anticuboctahedron]"}, "lowest_mixture_of_other_formulas": [{"formula": "MgIn", "space_group": "P4/mmm", "share_of_atoms": 0.591, "formation_energy_eV_per_atom": -0.136, "structure_is_from": "the Materials Project"}, {"formula": "Mg5Ag6In", "space_group": "Immm", "share_of_atoms": 0.273, "formation_energy_eV_per_atom": -0.198, "structure_is_from": "Alexandria"}, {"formula": "MgAgIn", "space_group": "P-62m", "share_of_atoms": 0.136, "formation_energy_eV_per_atom": -0.159, "structure_is_from": "Alexandria"}], "energy_above_that_mixture_meV_per_atom": 6}, "notes_on_the_results": {"notes": ["The relaxed crystal is itself among the listed phases, one built by analogy with a form of Mg₅Ag₂Cd₄.", "No lower state came from starting with parallel or opposed spins."]}, "run_times": {"relaxation_and_ground_state": ["The learned potential PET-MAD, first guess at the structure, which DFT may not use (22 atoms): 9 s on 4 vCPUs (AMD EPYC).", "r²SCAN single point, 3 runs (22 atoms): from 21 s (72 k-points, light settings) to 48 s (20 k-points, spin-polarised) on 4 vCPUs (Intel Xeon), summing to 1.7 min.", "r²SCAN single point, 9 runs: from 9 s (22 atoms, 72 k-points, spin-polarised, light settings) to 45 s (44 atoms, 36 k-points, spin-polarised, light settings) on 16 vCPUs, summing to 2.9 min.", "r²SCAN relaxation, 2 runs (22 atoms): 14 s (96 k-points, 5 steps) and 27 s (200 k-points, 7 steps) on 16 vCPUs (AMD EPYC).", "r²SCAN single point with band energies (22 atoms, 108 k-points, bands at 126 k-points): 22 s on 16 vCPUs (AMD EPYC).", "Together these used 71 vCPU-minutes."]}}